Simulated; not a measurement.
{"formula": "NdSb", "space_group": "P4/mmm", "property": "plasma frequency and Fermi velocity", "method": {"name": "r²SCAN+rVV10", "program": "Our DFT code and BoltzTraP2 26.3.1", "known_error": "In our tests on 28 metals, its plasma frequencies missed the measured ones by 13% in the median and were mostly too high, most of all in the magnets Fe and FeSn, at 1.7 and 2.6 times the measured."}, "notes": ["BoltzTraP2 interpolated the bands from 14904 irreducible k-points. The sums over the Fermi surface are at 300 K, without spin–orbit coupling. The plasma frequency is Drude's, unscreened. All electrons are taken to have one mean free path λ, which isn't calculated. Correlations that make electrons heavier are left out.", "The remaining notes are on the crystal's structure and ground state.", "Nd is calculated as trivalent, with its 4f electrons held in the core, so their moment and levels are left out. Its PAW file is pslibrary's, regenerated with an added f projector that was set by agreement with VASP.", "The ground state's values with spin–orbit coupling are our DFT code's without it, plus the changes that VASP finds in r²SCAN, since our DFT code can't add it with our PAW files that hold 4f electrons in the core."], "values": {"plasma_frequency_eV": 3.97, "rms_fermi_velocity_1e5_m_per_s": 7.9, "resistivity_times_mean_free_path_1e-16_ohm_m2": 26.6, "lowest_plasma_frequency_eV": 2.66, "highest_plasma_frequency_eV": 5.76, "resistivity_times_mean_free_path_along_best_axis_1e-16_ohm_m2": 14.2, "resistivity_times_mean_free_path_along_worst_axis_1e-16_ohm_m2": 47.1}, "structure": {"cell": {"a": 4.11, "c": 3.38}, "sites": [["Nd", "1a", 0, 0, 0], ["Sb", "1d", 0.5, 0.5, 0.5]], "relaxed_in": "r²SCAN+rVV10", "starting_structure": "a calculated one from the Materials Project"}, "ground_state": {"method": "r²SCAN+rVV10", "program": "our DFT code", "energy_above_hull_meV_per_atom": 327, "magnetic_order_without_4f_moments": "none"}, "notes_on_the_results": {"notes": ["The plasma frequency is 2.66 eV in the ab plane and 5.76 along c, with a root mean square of 3.97. On their own k-mesh, these sums have 0.28 states per eV and atom at the Fermi level.", "The resistivity times λ is 47.1 × 10⁻¹⁶ Ω m² in the ab plane and 14.2 along c, with a harmonic mean of 26.6.", "The remaining notes are on the crystal's structure and ground state.", "The crystal lies 327 meV per atom above another structure of this formula, a measured one (COD 1537614) in space group Fm-3m."]}, "run_times": {"this_property": ["Our DFT code, r²SCAN+rVV10 single point with band energies, 8 runs (2 atoms, 768 k-points): from 6 s (bands at 135 k-points) to 9 s (bands at 320 k-points) on 4 vCPUs, summing to 60 s.", "Our DFT code, r²SCAN+rVV10 single point with band energies, 5 runs (2 atoms, 768 k-points): from 10 s to 12 s (both of those: bands at 4,968 k-points) on 16 vCPUs, summing to 56 s.", "BoltzTraP2, band interpolation and Boltzmann transport, 4 runs (2 atoms, 2 bands): from 8 s (135 irreducible k-points) to 30 s (2,100 irreducible k-points) on 4 vCPUs (AMD EPYC), summing to 59 s.", "BoltzTraP2, band interpolation and Boltzmann transport, 2 runs (2 atoms, 2 bands): 2.3 min (5,491 irreducible k-points) and 31 min (14,904 irreducible k-points) on 32 vCPUs.", "Together these used 18 vCPU-hours."]}}